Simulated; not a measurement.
{"formula": "TlTaS4", "space_group": "C2/c", "property": "refractive index and optical absorption", "method": {"name": "r²SCAN+rVV10 by independent particles, moved to HSE06's gap, without excitons, local fields, phonons or spin–orbit coupling", "program": "dft", "known_error": "In our tests on 54 crystals with direct gaps over 1.2 eV, it missed the refractive index measured below the gap by 3% on average, while Abbe numbers were about a quarter too high, and absorption near the edge was often only half the measured."}, "notes": ["If p, d or f levels of Tl form a band edge, spin–orbit coupling mixes them, which can brighten a weak or forbidden transition, though not one that parity forbids, and can shrink the spread between polarisations.", "The onsets share the error of HSE06's gap. In our tests on 150 semiconductors to which it gave 1 to 4 eV, HSE06 missed the measured gap by 0.3 eV on average, and was up to about 1 eV too narrow in ionic ones.", "Coordinates of k are in the reciprocal axes of the conventional cell.", "The remaining notes are on the crystal's structure and ground state.", "The gap in r²SCAN+rVV10 is typically 20 to 30% too narrow, by our tests."], "caution": "Some of these results are doubtful; see the notes after them.", "structure": {"cell": {"a": 7.819, "b": 11.897, "c": 6.526, "beta": 92.32}, "sites": [["Tl", "4e", 0, 0.1353, 0.25], ["Ta", "4e", 0, 0.5605, 0.25], ["S", "8f", 0.1091, 0.2568, 0.665], ["S", "8f", 0.2056, 0.474, 0.03]], "relaxed_in": "r²SCAN+rVV10", "starting_structure": "a calculated one from the Alexandria database"}, "values": {"refractive_index_at_long_wavelengths": 2.85, "electronic_permittivity": 8.11, "refractive_index_at_589_nm": 3.32, "refractive_index_at_589_nm_by_polarisation": {"along b": 2.74, "at 4° from a": 3.2, "nearly perpendicular to the ab plane": 3.91}, "birefringence_at_long_wavelengths": 0.387, "birefringence_at_589_nm": 1.165, "abbe_number": null, "onset_of_direct_absorption_at_1_per_μm_eV": 1.67, "onset_above_band_gap_eV": 0.0, "onset_of_direct_absorption_at_10_per_μm_eV": 2.26, "direct_absorption_at_589_nm_per_μm": 8.2, "efficiency_of_an_ideal_solar_cell_0.5_μm_thick_by_direct_absorption_percent": 29.1}, "ground_state": {"method": "r²SCAN+rVV10", "program": "dft", "energy_above_hull_meV_per_atom": 66, "magnetic_order": "none"}, "notes_on_the_results": {"notes": ["Every transition is moved up by 0.45 eV, which makes the least direct gap 1.67 eV, as in HSE06. That is also its band gap.", "The transition across r²SCAN+rVV10's least direct gap, at a point near k = (0.14, 0, 0), is weak: its Kane energy 2|p|²/m is 0.52 eV, as a mean over polarisations. The first transition at that point whose mean Kane energy is 1 eV or more lies 3.07 eV higher.", "Some polarisation reaches 1 per μm at 1.67 eV, and at 1.85 eV all of them do, a spread of 0.19 eV. The first polarisation lies along b and the last at 44° from c, 90° apart.", "Up to 9 eV, the mean ε₂, smoothed by 0.1 eV, has peaks of 7.8 at 3.2 eV, 7.9 at 4.6 eV and 8.5 at 6.3 eV.", "Light of 589 nm lies above the direct gap, so the index there is the real part of a complex one, which we haven't tested and which can change fast with the wavelength. The mean index rises by 0.2981 from 656 to 486 nm, for an Abbe number of 7.8, which doesn't count, since the crystal absorbs at or near those wavelengths.", "Sunlight (AM1.5G) offers 23.5 mA/cm² above the band gap of 1.67 eV, of which a film 500 nm thick on a mirror, with no reflection at its front, absorbs 23.1. With only the radiative loss of a perfect absorber with that gap, a film's efficiency would be 29.1%."]}, "run_times": {"this_property": ["HSE06 single point with band energies (12 atoms, 60 k-points, bands at 7 k-points): 33 s on 16 vCPUs (Intel Xeon).", "r²SCAN+rVV10 single point with independent-particle optics (12 atoms, 64 k-points, 116 bands, k·p interpolation between the k-points): 61 s on 4 vCPUs (Intel Xeon).", "r²SCAN+rVV10 single point with independent-particle optics (12 atoms, 64 k-points, 1 k-point for the optics, 29 empty bands): 41 s on 4 vCPUs (Intel Xeon).", "Together these used 16 vCPU-minutes."]}}